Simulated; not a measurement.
{"formula": "ErSi2", "space_group": "I4_1/amd", "property": "orbital make-up of the electronic states", "method": {"name": "r²SCAN, with Löwdin's projections of the states", "program": "our DFT code", "known_error": "In our tests on 61 crystals, our DFT code and VASP agreed within 0.05 eV on a centre and 1 point on a share nine times in ten, but another choice of orbitals often changes a share by 10 to 60% of itself, and typically moves a centre by 0.1 eV, or by 0.3 for an early metal's d and 0.7 for a metal's p."}, "notes": ["Our DFT code projects the states on free atoms' orbitals, made orthogonal by Löwdin's method, and our own script averages over energy, so counts and shares are approximate.", "A shell's centre is the mean energy of the middle 80% of its filled states, over all its element's atoms, and its marks are the means around their 10% and 90% points. Its count includes its share of the bonds, so a formally empty shell has one too.", "Energies are from the Fermi level, and states are counted down to −17 eV. A shell may have gaps between its marks, so its centre is a mean and needn't be a level. Weight in a distant band can pull a mark far out, and the centre too.", "Densities of states are of both spins, and are converged to about 5%, except beside narrow peaks and in dips. Those at the Fermi level are averaged over about 0.1 eV, so beside a steep edge they take in its tail.", "The rest of the states lies in shells that aren't named, such as most elements' outer s, or in no orbital, as between the atoms. Most metals' empty p shells aren't projected on, so their neighbours' counts and shares take in part of that weight.", "The d shell of Er is wide enough to take in part of the neighbours' states, so its weight in the filled states and at the Fermi level can be too high.", "The remaining notes are on the crystal's structure and ground state.", "Er is calculated as trivalent, with its 4f electrons held in the core, so their moment and levels are left out. Its PAW file is pslibrary's, regenerated with an added f projector that was set by agreement with VASP."], "structure": {"origin_choice": 2, "cell": {"a": 3.883, "c": 14.868}, "sites": [["Er", "4a", 0, 0.75, 0.125], ["Si", "8e", 0, 0.25, 0.294]], "relaxed_in": "r²SCAN", "starting_structure": "a calculated one from the Alexandria database"}, "values": {"filled_shells": {"Er 5d": {"electrons_per_atom": 2.3, "centre_eV": -3.27, "lower_mark_eV": -9.2, "upper_mark_eV": -0.6}, "Si 3p": {"electrons_per_atom": 2.9, "centre_eV": -4.46, "lower_mark_eV": -8.9, "upper_mark_eV": -1.4}}, "states_at_the_fermi_level_per_eV_per_atom": 0.37, "mean_states_per_eV_per_atom_in_ranges_from_the_fermi_level": {"−1.5 to 0 eV": 0.33, "−0.3 to 0 eV": 0.28, "0 to 0.3 eV": 0.42, "0 to 1.5 eV": 0.48}, "shares_at_the_fermi_level_percent": {"Si 3p": 37, "Er 5d": 35, "the rest": 28}, "states_at_the_fermi_level_per_eV_per_atom_of_its_element": {"Er 5d": 0.39, "Si 3p": 0.2}}, "ground_state": {"method": "r²SCAN", "program": "our DFT code", "energy_above_hull_meV_per_atom": 96, "magnetic_order_without_4f_moments": "none"}, "notes_on_the_results": {"notes": ["Within 1.5 eV of the Fermi level the density of states, per eV and atom and averaged over about 0.1 eV, is highest (0.56) at +1.10 eV. Within 1.5 eV of the Fermi level it is lowest (0.25) at −1.30 eV."]}, "run_times": {"this_property": ["Our DFT code, r²SCAN single point with density of states (6 atoms, 10×10×10 k-mesh, 18×18×18 k-mesh for the density of states): 11 s on 16 vCPUs (AMD EPYC)."]}}